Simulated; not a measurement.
{"property": "segregation of a dopant, solute or vacancy to a planar fault", "host": "Ti", "host_structure": "hcp", "fault": "I2 stacking fault on (0 0 0 1)", "guest": "Bi on a site of Ti", "series": ["Guests on sites of Ti at the I2 stacking fault on (0 0 0 1) in hcp Ti"], "definition": "A segregation energy is that of the cell with the guest at a site, less that with it at the reference, 10.5 Å from the fault's middle. A negative one means that the fault binds the guest.", "method": "r²SCAN, with plane waves and PAW, in a fixed periodic cell of 120 sites, in which the faults lie 23 Å apart and the guest 10.2 Å from its images. The learned potential PET-MAD, which knows no charge, relaxed 15 starts, with the guest or its neighbours pushed off each site. r²SCAN relaxed every atom, from each ideal site, keeping each start's symmetry. The plane waves faded out smoothly about a cutoff of 360 eV, with Gaussian smearing of 0.2 eV, and energies are taken to zero width. It was relaxed on 3×3×1 k-points, and its energy is on 6×6×2. The DFT code's search for lower electronic states ran on each final structure, on the coarser mesh, and included magnetic ones. PBEsol and RPBE repeated the main sites as single points on r²SCAN's structures, at 330 and 330 eV. The structures were scaled by 0.989 for PBEsol and 1.011 for RPBE, which brings the pure host to that functional's own volume. There is no spin–orbit coupling, and no vibration or temperature. Neighbours are listed out to 3.51 Å, or to 1.22 times the nearest one's distance if that is more.", "known_errors": "No segregation energy has been checked directly. The changes that they imply in an intrinsic fault's energy missed their check against four measured alloys of Cu and Ag, with 5 to 10% of solute: all fell, as measured, but the median error was 75% (8 mJ/m²), and the three of Cu fell too far. Wider or longer cells, or denser k-meshes, moved the energies of ten substitutional solutes in nonmagnetic elemental metals by 0.005 eV (5%) on average, and at most by 0.02. Larger cells weren't tried in compounds. A search with three times the starts and no symmetry changed one of 13 cases drawn at random, none of them an interstitial, by over 0.01 eV. That was Ni in TiN, by 0.06, which can leave its site in several directions. A metal's expansion is an estimate, corrected by the finer mesh's stress and a guessed stiffness, and can differ by 0.05 Å from its relaxed structure's.", "segregation_energy_on_the_site_nearest_the_fault's_middle_eV": {"r2SCAN": -0.57, "PBEsol": -0.496, "RPBE": -0.496}, "agreement": "The methods agree on the sign. They span 0.074, or 14% of their mean size.", "sites": [{"height_ang": -1.17, "segregation_energy_eV": {"r2SCAN": -0.57, "PBEsol": -0.496, "RPBE": -0.496}, "r2SCAN": {"without_the_guest": {"stacking": "cubic", "neighbours_ang": "3 Ti at 2.888, 3 Ti at 2.895, 6 Ti at 2.936"}, "neighbours_ang": "3 Ti at 2.966, 3 Ti at 2.987, 6 Ti at 2.993", "move_off_the_site_ang": 0.04, "segregation_on_the_coarser_mesh_eV": -0.571}}, {"height_ang": -3.51, "segregation_energy_eV": {"r2SCAN": -0.364, "PBEsol": -0.302, "RPBE": -0.3}, "r2SCAN": {"without_the_guest": {"stacking": "hexagonal", "neighbours_ang": "3 Ti at 2.883, 3 Ti at 2.888, 6 Ti at 2.936"}, "neighbours_ang": "3 Ti at 2.947, 3 Ti at 2.972, 6 Ti at 2.994", "move_off_the_site_ang": 0.03, "segregation_on_the_coarser_mesh_eV": -0.36}}, {"height_ang": -5.84, "segregation_energy_eV": {"r2SCAN": -0.064}, "r2SCAN": {"without_the_guest": {"stacking": "hexagonal", "neighbours_ang": "3 Ti at 2.868, 3 Ti at 2.883, 6 Ti at 2.936"}, "neighbours_ang": "6 Ti at 2.953, 6 Ti at 2.979", "move_off_the_site_ang": 0.01, "segregation_on_the_coarser_mesh_eV": -0.072}}, {"height_ang": -8.16, "segregation_energy_eV": {"r2SCAN": 0.025}, "r2SCAN": {"without_the_guest": {"stacking": "hexagonal", "neighbours_ang": "3 Ti at 2.868, 3 Ti at 2.876, 6 Ti at 2.936"}, "neighbours_ang": "6 Ti at 2.951, 6 Ti at 2.978", "move_off_the_site_ang": 0.0, "segregation_on_the_coarser_mesh_eV": 0.02}}, {"height_ang": -10.48, "role": "the reference", "stands_at_eV": 0.0, "r2SCAN": {"without_the_guest": {"stacking": "hexagonal", "neighbours_ang": "3 Ti at 2.871, 3 Ti at 2.876, 6 Ti at 2.936"}, "neighbours_ang": "6 Ti at 2.952, 6 Ti at 2.977", "move_off_the_site_ang": 0.0}}], "change_in_the_fault's_energy_for_each_percent_of_those_sites_mJ_per_m2": {"about": "It's an estimate for dilute guests spread at random, with no segregation. One part sums the energies on the 6 atomic planes of Ti nearest the fault, and is uncertain by about 3.2, from the reference alone. The other is from the fault's own stress, as each per cent changes the lattice by +0.127%, taken as alike along all axes.", "r2SCAN": -41.8, "its_parts": {"from_the_sites": -42.8, "from_the_lattice": 1.0}}, "relaxation_volume_at_the_reference_from_the_cell's_pressure_r2SCAN_ang3": 6.6, "clean_fault_r2SCAN": {"energy_mJ_per_m2": 343, "expansion_along_the_normal_ang": 0.08, "volume_for_each_site_ang3": 17.38}, "perfect_crystal_r2SCAN": {"space_group": "P6_3/mmc (194)", "unstrained_cell_to_which_the_indices_refer": {"a_ang": 2.936, "b_ang": 2.936, "c_ang": 4.639, "alpha": 90.0, "beta": 90.0, "gamma": 120.0}, "bulk_modulus_at_fixed_shape_and_sites_GPa": 117}, "structures_r2SCAN": {"about": "The atoms are those nearest the guest, in Å from it, with z along the fault's normal.", "cell_ang": [[8.808, -5.085, 0.0], [0.0, 10.17, 0.0], [-1.468, -0.848, 23.278]], "at_a_height_of_-1.17_ang": ["Bi 0.000 0.000 0.000", "Ti 0.003 -1.742 2.401", "Ti -1.507 0.873 2.401", "Ti 1.513 0.873 2.398", "Ti -1.482 -0.855 -2.448", "Ti 1.480 -0.855 -2.449", "Ti -0.001 1.710 -2.449", "Ti 1.509 2.583 -0.052", "Ti 2.992 0.015 -0.052", "Ti -1.482 -2.599 -0.053", "Ti -2.992 0.016 -0.053", "Ti 1.483 -2.601 -0.053", "Ti -1.511 2.584 -0.053", "Ti -2.993 -1.728 2.372", "Ti 2.998 -1.727 2.371", "Ti 0.003 3.460 2.371", "Ti 0.000 -3.453 -2.423", "Ti -2.990 1.726 -2.423", "Ti 2.991 1.727 -2.424", "Ti 0.000 0.000 -4.699", "Ti -1.470 -0.849 4.645", "Ti 1.473 -0.847 4.645", "Ti 0.003 1.700 4.645", "Ti -1.473 -4.208 2.310", "Ti -4.380 0.829 2.310", "Ti 1.477 -4.209 2.309", "Ti -2.906 3.384 2.309", "Ti 2.923 -3.382 -2.387", "Ti 4.390 -0.842 -2.387", "Ti -1.468 4.223 -2.387"], "at_the_reference": ["Bi 0.000 0.000 0.000", "Ti 1.494 -0.863 2.394", "Ti 0.000 1.725 2.394", "Ti -1.495 -0.863 2.395", "Ti -1.493 -0.862 -2.396", "Ti 1.492 -0.862 -2.396", "Ti 0.000 1.723 -2.396", "Ti -1.457 -2.596 -0.005", "Ti -2.976 0.036 -0.005", "Ti 1.520 2.559 -0.005", "Ti 2.976 0.037 -0.005", "Ti 1.457 -2.596 -0.005", "Ti -1.520 2.560 -0.005", "Ti 2.984 1.723 2.355", "Ti 0.000 -3.445 2.355", "Ti 0.000 -3.444 -2.357", "Ti -2.983 1.722 2.355", "Ti -2.983 1.722 -2.357", "Ti 2.983 1.722 -2.357", "Ti 0.000 0.000 4.629", "Ti 0.001 0.001 -4.641", "Ti -4.387 -0.828 2.333", "Ti -2.911 -3.386 2.333", "Ti 2.911 -3.386 2.334", "Ti -1.476 4.214 2.334", "Ti 4.387 -0.829 -2.337", "Ti 1.476 4.214 -2.337", "Ti 2.911 -3.385 -2.337", "Ti -1.476 4.214 -2.337", "Ti -4.367 -2.521 -0.004"]}, "run_times": ["r²SCAN relaxation of the perfect crystal, in the DFT code (2 atoms): 17 s on 8 vCPUs (AMD EPYC).", "r²SCAN relaxation of a fault, with single points of it and of the perfect crystal, in the DFT code (10 atoms): 127 s on 16 vCPUs (AMD EPYC).", "a search of a guest's sites and forms on the learned potential PET-MAD (120 atoms): 31 s on 16 vCPUs (AMD EPYC).", "r²SCAN runs of the wide cell without a guest, in the DFT code, 2 runs (120 atoms): 163 to 194 s each on 16 vCPUs (AMD EPYC, Intel Xeon).", "r²SCAN relaxation and single point of a guest at one site, in the DFT code, 5 runs (120 atoms): 844 to 2,587 s each on 32 vCPUs (AMD EPYC 9755, Intel Xeon).", "PBEsol search for the perfect crystal's volume, in the DFT code (2 atoms): 5 s on 8 vCPUs (AMD EPYC).", "PBEsol single points on r²SCAN's structures, in the DFT code, 3 runs (120 atoms): 485 to 701 s each on 16 vCPUs (Intel Xeon, Intel Xeon 6975P-C).", "RPBE search for the perfect crystal's volume, in the DFT code (2 atoms): 7 s on 8 vCPUs (AMD EPYC).", "RPBE single points on r²SCAN's structures, in the DFT code, 3 runs (120 atoms): 479 to 604 s each on 16 vCPUs (AMD EPYC 9755, Intel Xeon, Intel Xeon 6975P-C)."]}